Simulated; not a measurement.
{"formula": "CaCO3", "space_group": "R-3c", "property": "surface energy and band edges", "of": {"face": "(1 0 -1 1)", "termination": "half a plane of CaO2, with CO at 1.05 Å beneath it as cut"}, "method": {"name": "r²SCAN on a slab, with HSE06 for the band edges that are marked so", "program": "dft", "known_error": "In our tests on ten faces, ionisation energies were on average 0.4 eV off in HSE06 and 0.8 in r²SCAN, and up to 1.1 and 1.7 too low (MgO), and seven faces' affinities 0.3 and 0.4 eV off on average, and up to 0.9 and 1.2; the surface energy is untested."}, "notes": ["The band edges are the crystal's own, and leave out the face's states in the gap.", "The cut leaves half of one plane on each side, and a face that ends in a whole plane can have very different values.", "The cut breaks 10.3 Ca–O (2.36 Å) and 3.4 C–O (1.29 Å) bonds per nm², for the two new faces together.", "The slab is bare and stoichiometric. A learned potential (PET-OMat) chose its cut and starting positions, from which r²SCAN relaxed it, with its middle held. A reconstruction may have been missed.", "The remaining notes are on the crystal's structure and ground state.", "The gap in r²SCAN is typically 20 to 30% too narrow, by our tests."], "caution": "Some of these results are doubtful; see the notes after them.", "values": {"surface_energy_J_per_m2": 0.71, "ionisation_energy_eV": 6.34, "electron_affinity_eV": 0.54, "ionisation_energy_hse06_eV": 7.26, "electron_affinity_hse06_eV": 0.13, "gap_at_face_eV": 5.13, "filled_surface_states_above_valence_top_eV": 0.37, "empty_surface_states_below_conduction_bottom_eV": 0.31, "tensile_surface_stress_averaged_over_directions_N_per_m": 0.1, "outer_atoms_move_out_from_slab_middle_A": {"O": {"least": -0.42, "greatest": -0.18}, "Ca": -0.39}}, "measured": ["Measured: surface energy 0.23 J/m² (calcite, (10-11) face).", "Measured: surface energy 0.23 J/m² (calcite, single crystal, (10-11) face, cleavage rhombohedron plane)."], "structure": {"cell": {"a": 5.003, "c": 16.966}, "sites": [["Ca", "6b", 0, 0, 0], ["C", "6a", 0, 0, 0.25], ["O", "18e", 0.2571, 0, 0.25]], "relaxed_in": "r²SCAN", "starting_structure": "a calculated one from the Materials Project", "slab": {"atoms": 100, "thickness_A": 21.0, "surface_cell": {"a": 5.0, "b": 11.67, "gamma": 90.0}}}, "ground_state": {"method": "r²SCAN", "program": "dft", "energy_above_hull_meV_per_atom": 0, "magnetic_order": "none"}, "notes_on_the_results": {"notes": ["Relaxing forms new C–O bonds of 1.31 Å in place of severed ones.", "It moves O atoms by up to 1.4 Å, so the values are of a face that has rearranged, and may no longer end as it was cut.", "The lowest of the face's empty states lies only 0.85 eV under the vacuum level, and so may reach well outside the face.", "The remaining notes are on the crystal's structure and ground state.", "The crystal's relaxation began in space group P2_1/c with 20 atoms in the primitive cell, and ended within 0.03 Å of the higher symmetry of space group R-3c."]}, "run_times": {"this_property": ["The learned potential PET-OMat, first guess at the structure, which DFT may not use (10 atoms): 8 s on 4 vCPUs (Intel Xeon).", "The learned potential PET-OMat, screening and relaxations of candidate slabs, 3 runs (at most 128 atoms): from 91 s (1 face) to 11 min (13 faces) on 16 vCPUs (AMD EPYC), summing to 15 min.", "r²SCAN relaxation in a fixed cell, 6 runs (8 k-points, cell with vacuum): from 20 s (60 atoms, 10 steps) to 89 s (100 atoms, 8 steps) on 16 vCPUs, summing to 4.8 min.", "r²SCAN single point, 8 runs (cell with vacuum): from 9 s (60 atoms, 6 k-points) to 36 s (100 atoms, 8 k-points) on 16 vCPUs, summing to 2.8 min.", "r²SCAN single point, 4 runs: from 9 s (20 atoms, 60 k-points) to 29 s (40 atoms, 6 k-points, cell with vacuum) on 4 vCPUs, summing to 66 s.", "r²SCAN single point with band energies, 3 runs (cell with vacuum): from 65 s (60 atoms, 12 k-points, bands at 22 k-points) to 2.4 min (80 atoms, 12 k-points, bands at 29 k-points) on 16 vCPUs (Intel Xeon), summing to 5.6 min.", "r²SCAN single point with band energies, 2 runs (10 atoms, bands at 1 k-point): 3 s (50 k-points) and 3 s (4×4×4 k-mesh) on 4 vCPUs (AMD EPYC).", "HSE06 single point with band energies (10 atoms, 50 k-points, bands at 4 k-points): 14 s on 16 vCPUs (Intel Xeon).", "HSE06 single point, 3 runs (6 k-points, cell with vacuum): from 64 s to 80 s (both of those: 60 atoms) on 16 vCPUs, summing to 3.6 min.", "Together these used 8.5 vCPU-hours.", "These runs were for 3 cuts of its faces together."]}}